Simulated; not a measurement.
{"property": "how strain changes a hop's barrier", "host": "β-Si3N4", "formula": "Si3N4", "defect": "an interstitial Be", "symbol": "Be_i", "method": "Plane-wave PAW DFT, in a supercell of 168 sites with one k-point away from Γ, Gaussian smearing of 0.01 eV and no symmetry, at 0 K and without vibrations, dispersion or spin–orbit coupling. The starts are the lowest form and the highest saddle of the lowest path for long-range travel that a search with elastic bands had found in r²SCAN, without strain and with an older build. r²SCAN relaxed the atoms to 0.005 eV/Å without strain, and to 0.01 at each strain of the series. The saddle, to twice those forces, came from a minimum-mode search that tested its curvature and order once but not its ends, and was mostly followed by relaxations across that mode and our own Newton steps along it. HSE06 and PBEsol each moved the atoms again, without strain. Each method has its own lattice and elastic constants, and its cutoff's middle is 570 eV in r²SCAN, 510 eV in HSE06 and 510 eV in PBEsol. Each relaxed cell was searched for lower electronic states. A strained one starts from the unstrained structure and magnetic order, so another form may come lower under strain. Dipoles come from the stress less the perfect supercell's, averaged over the defect's own symmetry. Charged formation energies have Kumagai and Oba's correction, with r²SCAN's static permittivity and its slope in the strain. Their dipoles take the band edge's own slope, in place of the program's estimated offset. A barrier is a plain difference of energies.", "known_error": "This kind missed its check against measurements. The main methods missed five measured migration volumes, all small, by 93% of their mean size on average. Only one was in a host with a gap, germanium, where r²SCAN has the right sign but over twice the size. No saddle's anisotropy was checked. A migration volume can depend on the supercell's size, mostly in oxides and Ge. In r²SCAN a larger supercell changed 13 of 77 migration volumes by over 10% and 0.5 Å³, with a median of 19% among those. Ten of them were among the 32 in oxides, and two among the five in Ge.", "definitions": "Strain and stress are positive in tension. The conventional cell's a lies along x and its b in the plane of x and y, and tensors are listed as xx, yy, zz, yz, xz and xy. The elastic dipole is minus the formation energy's slope in the strain, with the atoms' chemical potentials fixed. The relaxation volume is that energy's slope in the pressure, where 1 Å³ is 6.24 meV/GPa. It's the crystal's change of volume at a fixed number of sites. An atom's listed neighbours are only its nearest, and may leave out bonds that are over about a tenth longer. A charged defect's values depend on where its electrons go, and have the Fermi level tied to the valence band's top unless they name the conduction band. Where a strain splits either edge, dipoles and slopes take its mean. The barrier is the saddle's energy over the lowest form's, which needn't lie beside it, and leaves out the defect's formation. The migration dipole is the saddle's less the mean over the lowest form's orientations, and a positive migration volume means that pressure raises the barrier. Under biaxial strain the crystal is a film on the named plane with a free face, and under uniaxial stress a bar along the named direction with free sides, both by linear elasticity. Slopes are for the printed orientation under each equivalent plane or direction. The series takes at each sign the one that lowers the energy most, as if the defect could turn, and does so for the form and the saddle separately, so it gives the easiest copy of this hop, which needn't be enough for long-range travel. The barrier's slopes hold only while a strain splits the lowest form's orientations by less than kT.", "notes": ["Another saddle on the path lay within 0.15 eV of this one, and could become the highest under strain.", "This charge needn't be the stable one at a given Fermi level.", "Without strain, one such path runs only along one line, or any equivalent one, and the search found none as low that spreads further."], "host_crystal": {"space_group": "P6_3/m", "a_b_c_Å": {"r²SCAN": [7.605, 7.605, 2.906], "HSE06": [7.598, 7.598, 2.903], "PBEsol": [7.624, 7.624, 2.91]}, "volume_per_atom_Å3": {"r²SCAN": 10.4, "HSE06": 10.36, "PBEsol": 10.46}, "bulk_modulus_GPa": {"r²SCAN": 254, "HSE06": 257, "PBEsol": 241}, "elastic_constants_in_r²SCAN_GPa": {"C11": 436, "C12": 197, "C13": 113, "C33": 569, "C44": 109, "C66": 120}, "band_gap_eV": {"r²SCAN": 4.99, "HSE06": 5.78, "PBEsol": 4.18}, "gap_under_pressure_meV_per_GPa": {"r²SCAN": 14.4, "HSE06": 13.8, "PBEsol": 13.3}}, "lowest_form": {"charge": 2, "net_spin_μB": 0, "structure_in_r²SCAN": {"point_group_within_0.1_Å": "m", "in_words": "One Be lies between the sites, with 3 N at 1.60 to 1.67 Å and 2 Si at 2.17 Å.", "nearest_atoms_Å": ["Be 0.00 0.00 0.00", "N 0.68 -0.33 1.41", "N 0.68 -0.33 -1.41", "N -1.57 -0.55 0.00", "Si -0.94 -1.15 -1.58", "Si -0.94 -1.15 1.58"]}, "Bader_charges_and_volumes_in_r²SCAN": "Be +1.71 e and 1.4 Å³; the perfect host's N -2.41 e and 15.9 Å³; the perfect host's Si +3.22 e and 3.1 Å³", "elastic_dipole_eV": {"r²SCAN": [3.8, 10.4, 10.6, 0.0, 0.0, 1.5], "HSE06": [3.6, 10.1, 10.0, 0.0, 0.0, 1.6], "PBEsol": [3.3, 9.2, 9.1, 0.0, 0.0, 1.7]}, "relaxation_volume_Å3": {"r²SCAN": 5.2, "HSE06": 4.9, "PBEsol": 4.7}, "relaxation_volume_with_the_Fermi_level_at_the_conduction_band_Å3": {"r²SCAN": 9.8, "HSE06": 9.3, "PBEsol": 9.0}}, "saddle": {"charge": 2, "net_spin_μB": 0, "structure_in_r²SCAN": {"point_group_within_0.1_Å": "1", "in_words": "One Be lies between the sites, with 2 N at 1.75 to 1.76 Å.", "nearest_atoms_Å": ["Be 0.00 0.00 0.00", "N -1.60 -0.16 0.69", "N -0.37 1.57 -0.70"]}, "Bader_charges_and_volumes_in_r²SCAN": "Be +1.72 e and 2.9 Å³", "elastic_dipole_eV": {"r²SCAN": [4.3, 1.1, 1.5, 0.1, 0.4, -4.2], "HSE06": [3.9, 0.9, 1.2, 0.1, 0.3, -4.5], "PBEsol": [3.1, 0.6, 1.3, 0.0, 0.2, -4.2]}, "relaxation_volume_Å3": {"r²SCAN": 1.5, "HSE06": 1.3, "PBEsol": 1.1}, "relaxation_volume_with_the_Fermi_level_at_the_conduction_band_Å3": {"r²SCAN": 6.1, "HSE06": 5.7, "PBEsol": 5.3}}, "hop": {"largest_moves_between_its_ends": "Be by (-0.4, -0.7, -0.6) Å", "barrier_eV": {"r²SCAN": 0.32, "HSE06": 0.42, "PBEsol": 0.27}, "migration_dipole_eV": {"r²SCAN": [-2.8, -6.0, -9.1, 0.1, 0.4, -4.2], "HSE06": [-2.9, -6.0, -8.9, 0.1, 0.3, -4.5], "PBEsol": [-3.2, -5.7, -7.8, 0.0, 0.2, -4.2]}, "migration_volume_Å3": {"r²SCAN": -3.7, "HSE06": -3.6, "PBEsol": -3.6}, "slopes_of_the_barrier": {"meV_per_%_of_biaxial_strain": {"(0 0 1)": {"r²SCAN": 52, "HSE06": 53, "PBEsol": 55}}, "meV_per_%_of_strain_under_uniaxial_stress": {"[1 0 0]": {"r²SCAN": -8, "HSE06": -7, "PBEsol": -2}, "[1 1 0]": {"r²SCAN": 79, "HSE06": 82, "PBEsol": 76}, "[0 1 0]": {"r²SCAN": -26, "HSE06": -30, "PBEsol": -27}}}, "classical_rates_with_an_assumed_prefactor_of_1e13_per_s": {"at_400_°C": {"log10_of_hops_per_s": {"r²SCAN": 10.6, "HSE06": 9.9, "PBEsol": 11.0}, "factor_at_1_GPa_of_pressure": {"r²SCAN": 1.5, "HSE06": 1.5, "PBEsol": 1.5}, "range_of_the_methods_in_decades": 1.1}, "at_1000_°C": "A method's barrier is under 3 kT, so such a rate doesn't apply."}}, "agreement_of_the_methods": "Each of the defect's volumes and slopes has 3 methods. Of the 8 that aren't close to zero, they agree on every sign, and their range is a median 9% of the largest size.", "series_in_r²SCAN": {"hydrostatic_pressure": {"volume_change_%": [-1.5, 0.0, 1.5], "pressure_GPa": [3.93, 0.0, -3.69], "lowest_form": {"mean_distance_from_Be_to_its_3_nearest_N_Å": [1.62, 1.62, 1.621]}, "saddle": {"mean_distance_from_Be_to_its_2_nearest_N_Å": [1.76, 1.755, 1.75]}, "barrier_eV": [0.236, 0.324, 0.412]}, "biaxial_strain_on_(0 0 1)": {"strain_%": [-2.0, -1.0, 0.0, 1.0, 2.0], "stress_GPa": [-12.22, -6.0, 0.0, 5.76, 11.26], "volume_change_per_unit_strain": 1.6, "lowest_form": {"mean_distance_from_Be_to_its_3_nearest_N_Å": [1.615, 1.618, 1.62, 1.622, 1.625]}, "saddle": {"mean_distance_from_Be_to_its_2_nearest_N_Å": [1.78, 1.767, 1.755, 1.742, 1.733]}, "barrier_eV": [0.224, 0.273, 0.324, 0.378, 0.434]}, "uniaxial_stress_along_[1 0 0]_unless_another_is_named": {"strain_%": [-1.0, 0.0, 1.0], "stress_GPa": [-3.38, 0.0, 3.43], "volume_change_per_unit_strain": 0.46, "lowest_form": {"direction": ["[1 0 0]", null, "[1 1 0]"], "mean_distance_from_Be_to_its_3_nearest_N_Å": [1.616, 1.62, 1.621]}, "saddle": {"direction": ["[1 1 0]", null, "[0 1 0]"], "mean_distance_from_Be_to_its_2_nearest_N_Å": [1.755, 1.755, 1.76]}, "barrier_eV": [0.294, 0.324, 0.344]}}, "run_times": ["r²SCAN relaxation and search for lower states of the perfect supercell, in the DFT code (168 atoms): 95 s on 8 vCPUs (AMD EPYC).", "r²SCAN relaxation and search for lower states, in the DFT code (169 atoms): 179 s on 8 vCPUs (Intel Xeon).", "r²SCAN relaxations and searches for lower states under strain of the perfect supercell, in the DFT code, 5 runs (168 atoms): 158 to 314 s each on 8 vCPUs (AMD EPYC).", "r²SCAN relaxations and searches for lower states under strain, in the DFT code (169 atoms): 758 s on 8 vCPUs (AMD EPYC).", "r²SCAN saddle search and search for lower states, in the DFT code (169 atoms): 996 s on 8 vCPUs (Intel Xeon).", "r²SCAN saddle searches and searches for lower states under strain, in the DFT code (169 atoms): 1,674 s on 8 vCPUs (Intel Xeon).", "HSE06 relaxation and search for lower states of the perfect supercell, in the DFT code (168 atoms): 25 s on one H200.", "HSE06 relaxation and search for lower states, in the DFT code (169 atoms): 20 s on one H200.", "HSE06 saddle search and search for lower states, in the DFT code (169 atoms): 25 s on one H200.", "PBEsol relaxation and search for lower states of the perfect supercell, in the DFT code (168 atoms): 61 s on 8 vCPUs (AMD EPYC).", "PBEsol relaxation and search for lower states, in the DFT code (169 atoms): 121 s on 8 vCPUs (Intel Xeon).", "PBEsol saddle search and search for lower states, in the DFT code (169 atoms): 135 s on 8 vCPUs (Intel Xeon)."]}